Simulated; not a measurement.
{"material": "Y₂In on AlGaN₂(000-1)", "family": "contacts to nitride semiconductors", "design": {"semiconductor": "AlGaN2", "face": "(000-1)", "contact": "Y2In"}, "name": "Y₂In on AlGaN₂(000-1)", "semiconductor": "AlGaN2", "semiconductor_face": "(000-1)", "contact": "Y2In", "contact_structure": "relaxed from COD 1539401", "contact_space_group": "P6_3/mmc", "spin": "none, so any magnetic order is left out", "terminating_element": null, "segregated_element": null, "method": "Periodic cells of alternating semiconductor and contact, each with two interfaces and its own orientation of the contact, which takes the strain. The learned potential PET-MAD chose each cell's endings and arrangement. Our DFT code then relaxed all but the semiconductor's middle in r²SCAN (PAW, 480 eV). A barrier joins r²SCAN's Fermi level to the bulk's HSE06 band edges through the electrostatic potential in that middle, with spin–orbit coupling in the valence edge. It is the named face's, and the interface energy is the mean of that face's and the opposite one's. The interface energy is against the bulk semiconductor and the strained contact, whose strain energy is the learned potential's, at the chemical potentials given, which are in the middle of any range that is left free, and against the pure element for any added atoms. That with no reservoir has each cell at the potentials that favour it least, of those that the two crystals allow with the difference between the two mixed elements held as given. A relaxation has settled once its forces are under 0.12 eV/Å and the next step promises under 0.03 eV, or once they are under 0.35 eV/Å and two steps have gained under 0.03 eV.", "check_against_measurements": {"summary": "This method failed its comparison with measurements on such contacts. Against published electron barriers of 13 contacts on GaN and AlN, it was 1.16 eV off (root mean square), though studies of n-type and p-type layers differ by more than that among themselves. Within one study, the difference between two contacts was 1.00 eV off, which is worse than the 0.42 eV of predicting none. AlGaN₂, BN, most compounds and interface energies are unchecked. That comparison came before the search was made to favour stoichiometric faces, and a rerun of most of its cases was still worse than predicting none. The calculated gaps of GaN and AlN are 3.15 and 5.61 eV, against a measured 3.43 (Liu et al., MRS Proceedings) and 6.02 (Physical Review B 82, 075208, 2010). So these values are this method's, and aren't known to be a real contact's.", "properties": {}}, "notes": ["across this face the ordered alloy is a stack of pure planes, and each face is tried with only three of its four endings, so which parent compound's layer the contact meets, and a surplus of up to a plane, needn't be a preference", "on this polar face the barrier is rough, as the potential's slope in the semiconductor's middle is followed in a straight line to the face", "every interface is clean and at 0 K; the search lets the outer 3 to 4 Å of each crystal mix, which for a reactive metal can take up most or all of the contact, as that may be only 11 Å thick", "the search is short and can miss the lowest arrangement, and the barriers have no image lowering or band bending", "the k-mesh is shifted to leave out the zone's centre, so states at a band's very edge aren't sampled; a negative barrier means that the Fermi level lies in the band, and its size is rough", "VASP supplied the band edges' small steps from the k-mesh to the true extrema, and the spin–orbit shift", "the two mixed elements' chemical potentials differ as the energies of formation of AlN and GaN do, or as nearly as the contact allows", "in choosing the cells, any more or less N than a stoichiometric face has was priced at whichever end of the semiconductor's range of chemical potentials favours it least", "AlGaN₂ is an ordered crystal, which stands for the alloy with equal parts", "the search could add or remove outer atoms, so the element that meets the contact needn't be the one that usually ends this face"], "caution": "Some of these results are doubtful; see the notes after them.", "electron_barrier_eV": 2.48, "hole_barrier_eV": 1.7, "hse06_band_gap_eV": 4.18, "interface_energy_J_per_m2": 0.8, "interface_energy_with_no_reservoir_J_per_m2": 1.24, "values_are": "means over the cells", "cells_without_a_result": 0, "barrier_standard_error_eV": 0.27, "barrier_standard_error_is": "from the 0.27 eV by which such a contact's cells usually scatter", "chemical_potentials_against_the_elements_eV": {"Al": -2.6, "Ga": -0.65, "N": -0.65, "Y": -0.38, "In": -0.76}, "cells": [{"contact_face": "(0001)", "contact_strains_percent": [1.1, 1.1], "area_angstrom2": 25.7, "formula": "Al14Ga13In5N28Y12", "electron_barrier_eV": 2.48, "hole_barrier_eV": 1.7, "interface_energy_J_per_m2": 0.8, "rough_electron_barrier_at_the_opposite_face_eV": 0.15, "depth_of_the_deepest_atom_whose_bonding_differs_from_the_bulks_angstrom": 5.2, "k_mesh": [6, 6, 1], "largest_force_eV_per_angstrom": 0.08, "relaxation_settled": true, "thickest_mixed_layer_angstrom": 2.6, "contact_atoms": 17, "contact_atoms_over_3.6_angstrom_from_the_semiconductors": 8, "structure_from_the_learned_potential": {"lattice_angstrom": [[4.718, 2.724, 0.0], [-4.718, 2.724, 0.0], [-0.828, 0.233, 43.629]], "species": ["In", "Y", "Ga", "Y", "Y", "Al", "N", "N", "N", "Al", "Ga", "N", "N", "N", "Ga", "Ga", "Al", "Al", "Al", "N", "N", "N", "Ga", "Ga", "Ga", "N", "N", "N", "Al", "Al", "Al", "N", "N", "N", "Ga", "Ga", "Ga", "N", "N", "N", "Al", "Al", "Al", "N", "N", "N", "Ga", "Ga", "Ga", "N", "N", "N", "Al", "Al", "Al", "N", "N", "N", "Y", "N", "Y", "In", "Y", "In", "Y", "Y", "In", "Y", "Y", "In", "Y", "Y"], "cartesian_positions_angstrom": [[0.821, 1.522, -16.424], [-0.724, 4.272, -15.921], [-2.852, 2.536, -14.406], [1.304, 2.54, -13.48], [-0.079, -0.495, -11.728], [-1.834, 2.158, -11.515], [2.631, 3.063, -11.688], [-0.087, 2.626, -11.629], [-3.086, 3.015, -10.422], [1.409, 2.185, -10.588], [-3.144, 3.276, -8.406], [1.505, 2.529, -8.808], [-4.724, 2.574, -7.4], [-1.61, 2.569, -7.375], [2.864, 3.291, -7.575], [0.186, 3.321, -7.614], [-1.606, 2.715, -5.419], [0.024, -0.008, -5.43], [1.577, 2.735, -5.348], [-3.151, 3.624, -4.833], [-1.538, 0.914, -4.812], [-0.033, 3.634, -4.829], [-3.145, 3.632, -2.846], [-1.573, 0.908, -2.846], [0.0, 3.632, -2.846], [-1.573, 2.724, -2.178], [0.0, 0.0, -2.178], [1.573, 2.724, -2.178], [-1.573, 2.724, -0.286], [0.0, 0.0, -0.286], [1.573, 2.724, -0.286], [-3.145, 3.632, 0.286], [-1.573, 0.908, 0.286], [0.0, 3.632, 0.286], [-3.145, 3.632, 2.252], [-1.573, 0.908, 2.252], [0.0, 3.632, 2.252], [-1.573, 2.724, 2.919], [0.0, 0.0, 2.919], [1.573, 2.724, 2.919], [-1.57, 2.725, 4.812], [-0.0, 0.001, 4.812], [1.574, 2.724, 4.813], [-3.145, 3.629, 5.387], [-1.574, 0.91, 5.39], [0.002, 3.634, 5.388], [0.006, 3.641, 7.348], [-3.145, 3.623, 7.345], [-1.579, 0.914, 7.351], [1.569, 2.711, 8.008], [-1.56, 2.733, 8.015], [-0.01, 0.011, 8.018], [1.569, 2.634, 9.888], [-1.505, 2.768, 9.9], [-0.062, 0.049, 9.906], [3.079, 3.654, 10.52], [0.051, 3.676, 10.536], [-3.131, 3.572, 10.545], [1.587, 4.475, 12.067], [1.374, 3.15, 13.917], [3.053, 1.795, 13.868], [-0.115, 1.612, 14.338], [1.572, 4.428, 15.645], [-1.577, 4.436, 17.467], [-0.022, 1.71, 17.649], [1.568, 4.419, 19.214], [0.005, 1.706, 20.897], [-1.57, 4.426, 20.887], [1.576, 4.427, 22.59], [-1.564, 4.429, 24.255], [0.008, 1.701, 24.182], [1.561, 4.465, 26.148]]}, "structure_relaxed_in_r2scan": {"lattice_angstrom": [[4.718, 2.724, 0.0], [-4.718, 2.724, 0.0], [-0.889, 0.274, 43.664]], "species": ["In", "Y", "Ga", "Y", "Y", "Al", "N", "N", "N", "Al", "Ga", "N", "N", "N", "Ga", "Ga", "Al", "Al", "Al", "N", "N", "N", "Ga", "Ga", "Ga", "N", "N", "N", "Al", "Al", "Al", "N", "N", "N", "Ga", "Ga", "Ga", "N", "N", "N", "Al", "Al", "Al", "N", "N", "N", "Ga", "Ga", "Ga", "N", "N", "N", "Al", "Al", "Al", "N", "N", "N", "Y", "N", "Y", "In", "Y", "In", "Y", "Y", "In", "Y", "Y", "In", "Y", "Y"], "cartesian_positions_angstrom": [[0.839, 1.527, -16.394], [-0.713, 4.256, -15.924], [-2.846, 2.593, -14.371], [1.332, 2.608, -13.498], [-0.074, -0.463, -11.779], [-1.834, 2.179, -11.524], [2.649, 3.08, -11.662], [-0.09, 2.654, -11.619], [-3.088, 3.031, -10.404], [1.406, 2.2, -10.611], [-3.157, 3.286, -8.439], [1.488, 2.548, -8.809], [-4.746, 2.57, -7.41], [-1.614, 2.566, -7.382], [2.846, 3.302, -7.596], [0.156, 3.337, -7.662], [-1.608, 2.713, -5.427], [0.019, -0.008, -5.441], [1.582, 2.739, -5.33], [-3.152, 3.626, -4.838], [-1.537, 0.917, -4.801], [-0.033, 3.636, -4.828], [-3.145, 3.632, -2.846], [-1.573, 0.908, -2.846], [0.0, 3.632, -2.846], [-1.573, 2.724, -2.178], [0.0, 0.0, -2.178], [1.573, 2.724, -2.178], [-1.573, 2.724, -0.286], [0.0, 0.0, -0.286], [1.573, 2.724, -0.286], [-3.145, 3.632, 0.286], [-1.573, 0.908, 0.286], [0.0, 3.632, 0.286], [-3.145, 3.632, 2.252], [-1.573, 0.908, 2.252], [0.0, 3.632, 2.252], [-1.573, 2.724, 2.919], [0.0, 0.0, 2.919], [1.573, 2.724, 2.919], [-1.571, 2.725, 4.822], [0.0, 0.002, 4.821], [1.574, 2.725, 4.823], [-3.144, 3.631, 5.38], [-1.573, 0.91, 5.382], [0.002, 3.636, 5.38], [0.007, 3.642, 7.353], [-3.144, 3.623, 7.353], [-1.576, 0.915, 7.358], [1.572, 2.713, 7.991], [-1.558, 2.734, 8.0], [-0.007, 0.01, 8.006], [1.572, 2.636, 9.886], [-1.507, 2.767, 9.905], [-0.057, 0.047, 9.914], [3.082, 3.658, 10.498], [0.056, 3.672, 10.519], [-3.129, 3.574, 10.517], [1.592, 4.458, 12.081], [1.402, 3.148, 13.916], [3.052, 1.774, 14.044], [-0.108, 1.607, 14.35], [1.562, 4.412, 15.675], [-1.589, 4.39, 17.499], [-0.015, 1.652, 17.653], [1.56, 4.383, 19.286], [-0.015, 1.669, 20.932], [-1.588, 4.391, 20.93], [1.565, 4.412, 22.623], [-1.581, 4.397, 24.301], [-0.014, 1.679, 24.244], [1.524, 4.479, 26.229]]}}], "notes_on_the_results": {"notes": ["in cell 1 one or more of the contact's atoms have at least four N neighbours, as in their nitride, which the mixed layer's thickness can miss; the barrier is that of this reacted interface", "in its cell the two crystals have mixed, so the interface isn't abrupt: the barrier there is that of the mixed layer found, and not of the contact's own crystal and face, and the interface energy includes the heat of that reaction, as far as this thin cell and short search let it go", "the search could add or remove atoms at the chemical potentials given, as if from a reservoir, and the interface energy includes what that gained; had the two crystals been their only source, with pure elements left over or the alloy's proportions shifted, the same cells would give 1.24 J/m², or less if those elements reacted in turn"]}, "run_times": ["structure search with the learned potential PET-MAD (72 atoms): 431 s on 16 vCPUs (AMD EPYC).", "r²SCAN relaxation in our DFT code (72 atoms): 142 s on 16 vCPUs (AMD EPYC).", "r²SCAN single point in our DFT code (72 atoms): 152 s on 16 vCPUs (AMD EPYC)."]}